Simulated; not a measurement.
{"formula": "BiSb7Te12", "space_group": "C2/m", "property": "point defect", "of": {"defect": "V on Sb's site", "site": ["Sb", "8j", 0.1004, 0.2498, 0.8055]}, "method": {"name": "HSE06 supercell at one k-point, with the atoms held where r²SCAN+rVV10 left them after a search in PBEsol, and corrected for its size", "program": "VASP 6.6.1, with our DFT code for the band gap and the permittivities, and pydefect 0.10.1 for the correction", "known_error": "Twelve levels of V to Ni in five semiconductors, none an oxide or halide, lay 0.2 eV too near the valence band on average and up to 0.75."}, "notes": ["Where V has a partly filled d or f shell, its levels are less sure, since its structures and spins come from semilocal functionals, and a hybrid too can misplace such a shell.", "Only the nearest neighbours are listed, so longer bonds may be left out.", "The remaining notes are on the crystal's structure and ground state.", "The ground state's band edges weren't searched for again with spin–orbit coupling, so its gap with that may be too wide. The ground state's two gaps alone don't show whether spin–orbit coupling has inverted the bands.", "Without spin–orbit coupling, the gap in r²SCAN+rVV10 of a compound of Pb, Bi or Po can be far wider than the real one, as it is in PbTe and Bi₂Te₃.", "With spin–orbit coupling a gap in r²SCAN+rVV10 is usually too narrow, unless the bands are inverted, so it needn't be nearer the real one than the gap without."], "caution": "Some of these results are doubtful; see the notes after them.", "structure": {"cell": {"a": 14.898, "b": 17.192, "c": 11.474, "beta": 115.62}, "sites": [["Bi", "4i", 0.1035, 0, 0.8066], ["Sb", "4i", 0.3949, 0, 0.1879], ["Sb", "8j", 0.1004, 0.2498, 0.8055], ["Sb", "8j", 0.146, 0.375, 0.1919], ["Sb", "8j", 0.1477, 0.1257, 0.1908], ["Te", "2a", 0, 0, 0], ["Te", "2b", 0, 0.5, 0], ["Te", "4g", 0, 0.2499, 0], ["Te", "4i", 0.2198, 0, 0.6411], ["Te", "4i", 0.2852, 0, 0.3531], ["Te", "8j", 0.0341, 0.3754, 0.3547], ["Te", "8j", 0.0393, 0.1284, 0.3591], ["Te", "8j", 0.215, 0.2503, 0.6455], ["Te", "8j", 0.2491, 0.3741, -0.0004]], "relaxed_in": "r²SCAN+rVV10", "starting_structure": "an ordered model of a disordered alloy, made by putting other elements into a structure from the Materials Project or the Crystallography Open Database and relaxing it with the learned potential PET-OMat"}, "values": {"host_band_gap_eV": 0.48, "stable_charges": [0, -1], "further_charges_may_be_stable": true, "transition_levels": [{"charges": "0/-1", "above_valence_band_eV": null, "below_conduction_band_eV": null}]}, "ground_state": {"method": "r²SCAN+rVV10", "program": "our DFT code", "energy_above_hull_meV_per_atom": 0, "magnetic_order": "none"}, "notes_on_the_results": {"notes": ["Charges from +2 to −2 were calculated, in a supercell of 80 atoms whose images lie 13.7 Å apart. There, at one mean-value k-point, away from Γ, VASP relaxed 29 defect structures with PBEsol, and then, with r²SCAN+rVV10, the best at each charge that the defect held. A relaxation stops, often at its first step in the second functional, once it is predicted to gain under 4 meV more in the first or 8 meV in the second, and that gain is counted. One that runs out of steps may have up to 50 meV left. The size correction (after Kumagai and Oba) uses a static permittivity of 24 to over 200 by axis, from our DFT code's perturbation theory with r²SCAN. That functional gives this crystal a direct gap of only 0.34 eV, so the permittivity is a rough one, from a coarse k-mesh that avoids the points of high symmetry. Of three sites it is on the one that is lowest at a charge of +2, by 0.00 and 0.02 eV in PBEsol. Its other charges were started only there, and on another site its levels may differ. Of the four sites that Sb has, only three were calculated.", "VASP then ran HSE06 on four of the defect's structures and on the perfect cell, with the atoms held. Those are the states that were stable in r²SCAN or might become so, with any other spin that lay lowest in PBEsol but that neither of the two could hold, and the hybrid hasn't tested any other charge. The valence-band top is the perfect cell's highest level, moved by r²SCAN's step from its k-point to the true top, and the gap of 0.5 eV is HSE06's by our DFT code. These values leave out spin–orbit coupling, which narrows the ground state's gap by 0.14 eV.", "As the Fermi level rises through the gap, the defect's charge goes from 0 to −1. (0/−1) isn't settled: at a charge of 0, a further hole may well be held like the one before it, but this method can't show by how much. It isn't known whether the defect can turn positive.", "Counting from the valence-band top, the study from r²SCAN+rVV10's energies, in the same gap, has (0/−1) not settled.", "At a charge of −1, with three unpaired electrons and 89% of the atoms' spin on one V, it has 6 Te at 2.83 to 2.94 Å, where Sb had 6 Te at 2.98 to 3.20 Å.", "In HSE06 some of the charge is in a band at a charge of +1, 0 and −2, so those are left out.", "These further numbers aren't settled. A state at a charge of 0 isn't counted, since some of the charge is in a band. If it is counted, then by HSE06's own states, at +1, 0, −1 and −2, (0/−1) lies 0.13 eV inside the valence band. The energy of so spread a hole depends on the cell. At its one k-point, the perfect crystal's highest filled level lies 0.22 eV below the valence-band top, and the hole gains up to 0.05 eV by exchange with itself."]}, "run_times": {"this_property": ["Our DFT code, r²SCAN single point (40 atoms, 8 k-points): 31 s on 4 vCPUs (Intel Xeon).", "Our DFT code, r²SCAN single point (40 atoms, 36 k-points): 30 s on 16 vCPUs (AMD EPYC).", "Our DFT code, r²SCAN single point with band energies, 4 runs (40 atoms, 3×3×3 k-mesh): from 37 s (bands at 30 k-points) to 77 s (bands at 59 k-points) on 16 vCPUs (AMD EPYC), summing to 3.2 min.", "Our DFT code, r²SCAN single point with band energies (40 atoms, 18 k-points, bands at 4 k-points): 75 s on 4 vCPUs (Intel Xeon 6975P-C).", "Our DFT code, HSE06 single point with band energies (40 atoms, 4 k-points, bands at 5 k-points): 10 min on 32 vCPUs (AMD EPYC).", "Our DFT code, r²SCAN DFPT permittivity and Born charges with their ground state (40 atoms, 9 k-points): 3.4 min on one H100 GPU.", "Our DFT code, r²SCAN DFPT Γ-point phonons with their ground state (40 atoms, 9 k-points): 11 s on one H100 GPU.", "pydefect, finite-size charge corrections, 30 runs: 2 to 4 s each on 4 vCPUs, summing to 89 s.", "Its runs, timed or not, include those on the perfect crystal, and the semilocal search for the defect's structures."]}}